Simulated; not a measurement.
{"formula": "Mn2Cm3Sb3O14", "space_group": "R-3m", "property": "Mössbauer parameters", "of": {"nucleus": "121Sb"}, "method": {"name": "r²SCAN", "program": "dft", "known_error": "In our tests its isomer shifts missed 16 measured ones by 0.5 mm/s on average, and its quadrupole couplings missed 83 measured ones of various elements, three of them Sb's, by 10% in the median."}, "notes": ["The parameters are for atoms at rest. Velocities are for the γ ray of 37.13 keV. They are calculated without the U, on the structure and in the magnetic order that r²SCAN+U gave. The coupling is eQVzz, for the ground level's tabulated quadrupole moment Q of −543 mb (Stone, IAEA, INDC(NDS)-0833, 2021).", "The hyperfine field rests on the calculated magnetic order, leaves out its orbital and dipolar parts, and isn't given as a value. At Sb in Pd₂MnSb it was 15% too large (Phys. Rev. C 13, OSTI 7362589).", "The isomer shift is against InSb, from the density at the nucleus by a straight line that is fitted to the measured shifts of 16 sites. In our tests that line put InSb itself at +0.47 mm/s, and not at zero. How well it ranks similar crystals hasn't been tested.", "Spin–orbit coupling is left out, which can move the gradients at and beside Cm and Sb. In our tests it moved some heavy elements' by next to nothing, and Bi's in Bi₂Se₃ by over half.", "The gradients are those of the magnetic state, whose order, uneven filling of the orbitals or slight distortion can give a site a gradient or an asymmetry that the structure's symmetry forbids.", "The remaining notes are on the crystal's structure and ground state.", "Nearly all the compounds of Cm from which the hull is built are copies of like elements' compounds, so a missing competing phase is likelier than usual.", "In our tests on oxides, the gap in r²SCAN with a U missed measured ones by 0.5 eV on average, and was about as often too wide as too narrow.", "r²SCAN+U can choose the wrong magnetic order, or give one to a crystal that really has none."], "caution": "The crystal's structure or ground state is in some doubt; see the notes after the results.", "structure": {"cell": {"a": 7.487, "c": 17.613}, "sites": [["Mn", "3a", 0, 0, 0], ["Mn", "3b", 0, 0, 0.5], ["Cm", "9d", 0.5, 0, 0.5], ["Sb", "9e", 0.5, 0, 0], ["O", "6c", 0, 0, 0.115], ["O", "18h", 0.1325, 0.8675, 0.6859], ["O", "18h", 0.149, 0.851, 0.4429]], "relaxed_in": "r²SCAN+U (U = 1.7 eV on Mn)", "starting_structure": "a guess, made by putting other elements into another crystal's structure, with its cell estimated from like compounds, by learned potentials and a fit to DFT's volumes"}, "values": {"sites": {"Sb": {"isomer_shift_mm_per_s": 7.93, "quadrupole_coupling_mm_per_s": 6.26, "Vzz_1e21_V_per_m2": -14.3, "asymmetry": 0.09, "Vzz_axis": "along c (towards a neighbouring O)", "contact_hyperfine_field_T": null}}}, "ground_state": {"method": "r²SCAN+U", "program": "dft", "energy_above_hull_meV_per_atom": 0, "magnetic_order": "ferrimagnetic", "kind_of_order_is_decided_in_this_method": false}, "notes_on_the_results": {"notes": ["At Sb the calculation gives a contact hyperfine field of +19.4 to +25.4 T, counted as positive along the crystal's net spin moment.", "By Löwdin's projections, Sb's valence shell holds 0.98 s and 1.77 p electrons, of which the p orbital along the axis of Vzz holds 0.59 electrons, and the two across it 0.59 each on average. These counts move charge from anions to cations, so they compare only between sites with like neighbours, and to about 0.03 electron. In our tests an imbalance of under 0.2 electron followed the gradient poorly. In a few test crystals an s electron was worth about −19 mm/s of shift, and a p electron +1.", "The remaining notes are on the crystal's structure and ground state.", "The magnetic order is undecided, since the lowest states are too close to rank with confidence."]}, "run_times": {"this_property": ["r²SCAN single point, 3 runs (22 atoms, spin-polarised): from 33 s to 72 s (both of those: 5×5×5 k-mesh) on 16 vCPUs, summing to 2.4 min.", "r²SCAN single point with electric field gradients (22 atoms, 5×5×5 k-mesh, spin-polarised): 55 s on 16 vCPUs (Intel Xeon).", "Together these used 52 vCPU-minutes."]}}